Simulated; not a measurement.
{"formula": "Ga2O3", "space_group": "C2/m", "property": "the elastic constants, and the bulk, shear and Young's moduli, in a hybrid", "method": {"name": "small strains in a hybrid, starting from the crystal as relaxed in r²SCAN0", "program": "dft", "run_in": "r²SCAN0", "as_run": ["The DFT code strained the relaxed crystal in r²SCAN0. Its stresses are corrected for a coarse k-mesh by runs of r²SCAN."], "in_general": "The crystal is strained slightly along each independent direction, in the hybrid that relaxed it and its own magnetic order. Each cell's atoms are relaxed on a coarse k-mesh, and r²SCAN's change of stress on a fine one corrects for that, except in a magnetic or correlated insulator, or where a strain nearly closes r²SCAN's gap. The moduli are Hill's means at 0 K. The DFT code relaxes the crystal and each strained cell's atoms, and gives the stresses. Our own scripts combine them and fit the constants."}, "notes": ["The DFT code strained the relaxed crystal in r²SCAN0. Its stresses are corrected for a coarse k-mesh by runs of r²SCAN."], "values": {"bulk_modulus_in_GPa": 198, "shear_modulus_in_GPa": 87, "Young's_modulus_in_GPa": 227}, "structure": {"cell": {"a": 12.168, "b": 3.017, "c": 5.77, "beta": 103.87}, "sites": [["Ga", "4i", 0.0905, 0, 0.2945], ["Ga", "4i", 0.3413, 0, 0.1852], ["O", "4i", 0.1636, 0, 0.6092], ["O", "4i", 0.1734, 0, 0.0638], ["O", "4i", 0.4963, 0, 0.7566]], "relaxed_in": "r²SCAN0", "starting_structure": "a measured one from the Crystallography Open Database"}, "notes_on_the_results": {"notes": ["Elastic constants in GPa (atoms relaxed under strains of about 1%, x along a and y in the plane of a and b): C₁₁ = 268, C₁₂ = 136, C₁₃ = 150, C₂₂ = 384, C₂₃ = 92.5, C₃₃ = 388, C₄₄ = 59.6, C₅₅ = 81.1, C₆₆ = 106, C₁₅ = −20.5, C₂₅ = 14.3, C₃₅ = 9.5, C₄₆ = 20.7.", "A polycrystal, by Hill's mean: bulk modulus 198 GPa, shear modulus 86.6 GPa, Young's modulus 227 GPa, Poisson's ratio 0.31.", "Held at the hybrid's lattice and not its own, and with its atoms relaxed, r²SCAN gives a bulk modulus of 198 GPa and a shear modulus of 81.2 GPa."]}, "run_times": {"this_calculation": ["r²SCAN relaxation in a fixed cell for the elastic constants, 9 runs (10 atoms, 200 k-points): from 9 s to 31 s (both of those: 5 steps) on 16 vCPUs, summing to 2.6 min.", "r²SCAN0 relaxation in a fixed cell for the elastic constants, 8 runs (10 atoms, 36 k-points): from 42 s (3 steps) to 89 s (5 steps) on 16 vCPUs, summing to 8.2 min.", "r²SCAN single point for the elastic constants, 16 runs (10 atoms): from 2 s (36 k-points) to 8 s (200 k-points) on 4 vCPUs (AMD EPYC), summing to 70 s.", "Together these used 3.0 vCPU-hours."]}}